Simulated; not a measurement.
{"formula": "LiOsO3", "space_group": "R-3c", "property": "orbital make-up of the electronic states", "method": {"name": "r²SCAN, with Löwdin's projections of the states", "program": "our DFT code", "known_error": "In our tests on 61 crystals, our DFT code and VASP agreed within 0.05 eV on a centre and 1 point on a share nine times in ten, but another choice of orbitals often changes a share by 10 to 60% of itself, and typically moves a centre by 0.1 eV, or by 0.3 for an early metal's d and 0.7 for a metal's p."}, "notes": ["Our DFT code projects the states on free atoms' orbitals, made orthogonal by Löwdin's method, and our own script averages over energy, so counts and shares are approximate.", "A shell's centre is the mean energy of the middle 80% of its filled states, over all its element's atoms, and its marks are the means around their 10% and 90% points. Its count includes its share of the bonds, so a formally empty shell has one too.", "What a shell has below the lowest energy that is counted, as in the 2s bands of N, O and F, is left out, so its count can be short.", "Energies are from the valence-band top, and states are counted down to −12 eV. A shell may have gaps between its marks, so its centre is a mean and needn't be a level. Weight in a distant band can pull a mark far out, and the centre too.", "The shares of the highest filled and the lowest empty state are means over any states that are degenerate with them. Those within 0.3 eV can differ, since a flatter band nearby can outweigh that state.", "The rest of the states lies in shells that aren't named, such as most elements' outer s, or in no orbital, as between the atoms. Most metals' empty p shells aren't projected on, so their neighbours' counts and shares take in part of that weight.", "These states are calculated without spin–orbit coupling, which would split Os 5d.", "The remaining notes are on the crystal's structure and ground state.", "A real form can lie above another if it is made at high pressure or temperature. DFT can also misrank two forms, as r²SCAN puts rutile above anatase, and hcp Co above bcc.", "With spin–orbit coupling a gap in r²SCAN is usually too narrow, so it needn't be nearer the real one than the gap without.", "The magnetic orders were compared without spin–orbit coupling, which is strong on Os, and can change which is lowest.", "r²SCAN can choose the wrong magnetic order, or give one to a crystal that really has none."], "caution": "The crystal's structure or ground state is in some doubt; see the notes after the results.", "values": {"filled_shells": {"Os 5d": {"electrons_per_atom": 5.3, "centre_eV": -4.57, "lower_mark_eV": -8.0, "upper_mark_eV": -0.4}, "O 2p": {"electrons_per_atom": 5.0, "centre_eV": -4.48, "lower_mark_eV": -7.6, "upper_mark_eV": -1.8}}, "shares_within_0.3_eV_of_the_valence_band_top_percent": {"Os 5d": 50, "O 2p": 47, "the rest": 3}, "shares_within_0.3_eV_of_the_conduction_band_bottom_percent": {"Os 5d": 69, "O 2p": 25, "the rest": 7}, "shares_of_the_highest_filled_state_percent": {"O 2p": 52, "Os 5d": 46, "the rest": 2}, "shares_of_the_lowest_empty_state_percent": {"Os 5d": 73, "O 2p": 20, "the rest": 8}}, "structure": {"cell": {"a": 5.1, "c": 13.145}, "sites": [["Li", "6a", 0, 0, 0.25], ["Os", "6b", 0, 0, 0], ["O", "18e", 0.3744, 0, 0.25]], "relaxed_in": "r²SCAN", "starting_structure": "a calculated one from the Materials Project"}, "ground_state": {"method": "r²SCAN", "program": "our DFT code", "energy_above_hull_meV_per_atom": 7, "magnetic_order": "antiferromagnetic"}, "notes_on_the_results": {"notes": ["The remaining notes are on the crystal's structure and ground state.", "The crystal lies 7 meV per atom above another structure of this formula, one from the Materials Project in space group R3c.", "Without a U, the gap in r²SCAN of a compound with moments on an open d shell can be several times too narrow."]}, "run_times": {"this_property": ["Our DFT code, r²SCAN single point with density of states (10 atoms, 7×7×7 k-mesh, 13×13×13 k-mesh for the density of states, spin-polarised): 22 s on 16 vCPUs (AMD EPYC)."]}}